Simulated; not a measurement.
{"formula": "MgZnS2", "space_group": "I-42d", "property": "band gap under pressure", "method": {"name": "r²SCAN, from cells of slightly less and more volume with the shape and atoms relaxed, at 0 K", "program": "dft", "known_error": "In our tests of r²SCAN on nine mostly stiff crystals without moments, the gap's dE/d ln V was on average 1.0 eV from the measured one and its dE/dP 7 meV per GPa, though a soft crystal's error per GPa can be many times that."}, "notes": ["The remaining notes are on the crystal's structure and ground state.", "The gap in r²SCAN is typically 20 to 30% too narrow, by our tests."], "structure": {"cell": {"a": 5.538, "c": 11.008}, "sites": [["Mg", "4a", 0, 0, 0], ["Zn", "4b", 0, 0, 0.5], ["S", "8d", 0.2652, 0.25, 0.125]], "relaxed_in": "r²SCAN", "starting_structure": "a calculated one from the Alexandria database"}, "values": {"gap_slope_with_pressure_meV_per_GPa": 72.0, "gap_slope_with_log_volume_eV": -4.92, "least_direct_gap_slope_with_log_volume_eV": -4.92, "hydrostatic_bulk_modulus_GPa": 68.4}, "ground_state": {"method": "r²SCAN", "program": "dft", "energy_above_hull_meV_per_atom": 27, "band_gap_eV": 3.39, "magnetic_order": "none"}, "notes_on_the_results": {"notes": ["With 2% less and more volume (steps of 0.02 in ln V), and the shape and atoms relaxed, the pressure changes by +1.42 and −1.31 GPa, which is a bulk modulus of 68.4 GPa. Each 1% of volume changes a by 0.33% and c by 0.34%.", "The r²SCAN gap changes by +99 meV when squeezed and by −98 meV when stretched, so dE/d ln V is −4.92 eV and dE/dP is 72.0 meV per GPa.", "The gap stays direct, so the least direct gap has nearly the same slope."]}, "run_times": {"this_property": ["r²SCAN relaxation in a fixed cell, 5 runs (8 atoms, 245 k-points): from 14 s (1 step) to 25 s (2 steps) on 4 vCPUs (AMD EPYC), summing to 98 s.", "r²SCAN single point with band energies, 3 runs (8 atoms, 75 k-points, bands at 40 k-points): 10 to 13 s each on 4 vCPUs (AMD EPYC), summing to 33 s.", "Together these used 8.7 vCPU-minutes."]}}